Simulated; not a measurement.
{"formula": "Cs4PbBr6", "space_group": "R-3c", "property": "the gap's shift by zero-point motion and by warming, and its slope", "method": {"name": "the gap with temperature, starting from the crystal as relaxed in r²SCAN+rVV10", "program": "ABINIT 10.8.3; the learned potential PET-OMAD; our DFT code; the learned potential PET-MAD", "settings": {"functional": "PBEsol"}, "run_in": "PBEsol", "in_general": "Second-order perturbation theory (Allen, Heine and Cardona, non-adiabatic) shifts the ground state's band edges by PBEsol's or r²SCAN's harmonic phonons, corrected for long polar waves. Thermal expansion comes from a learned potential, which relaxes the crystal itself, and its effect from the ground state's method. Anharmonicity, spin–orbit coupling and excitons are omitted. PBE's zero-point shifts mostly lie within 25% of measured ones (Miglio and others, 2020), and slopes are usually too gentle. A run that names no functional takes r²SCAN where the tool allows that for the crystal, and otherwise PBEsol. In our tests on 15 crystals, r²SCAN's zero-point shifts were 40% over measured ones at the median. PBEsol's shifts are ABINIT's or Quantum ESPRESSO 7.5's, with our own pseudopotentials. r²SCAN's are VASP's, from displaced supercells. Our scripts join the sums and work out α, the expansion, supercells' force constants and, outside ABINIT, the longest waves.", "caveats": ["Its expansion is a learned potential's. Such potentials' expansions are typically 10 to 20% off measurement, and they often err on which axis expands more."]}, "structure": {"cell": {"a": 13.597, "c": 17.244}, "sites": [["Cs", "6a", 0, 0, 0.25], ["Cs", "18e", 0.3769, 0, 0.25], ["Pb", "6b", 0, 0, 0], ["Br", "36f", 0.0297, 0.1948, 0.398]], "relaxed_in": "r²SCAN+rVV10", "starting_structure": "a measured one from the Crystallography Open Database"}, "values": {"zero-point_shift_of_the_gap_in_meV": null, "shift_of_the_gap_at_300_K_from_the_static_crystal's_in_meV": null, "change_of_the_gap_with_temperature_near_300_K_in_meV/K": null, "change_of_the_gap_with_temperature_near_300_K_at_a_fixed_lattice_in_meV/K": -2.717, "zero-point_shift_of_the_gap_at_a_fixed_lattice_in_meV": -339, "shift_of_the_gap_at_300_K_at_a_fixed_lattice_in_meV": -985, "band_gap_at_300_K_in_eV": null, "Fröhlich_coupling_α_of_the_more_strongly_coupled_carrier": 12.1, "electronic_permittivity_in_PBEsol": 3.2, "static_permittivity_in_PBEsol": 8.2, "mean_energy_of_the_polar_phonons_in_PBEsol_in_meV": 14}, "notes_on_the_results": {"notes": ["The gap with temperature, by the non-adiabatic theory of Allen, Heine and Cardona in ABINIT, with PBEsol's electrons and harmonic phonons in the ground state's own cell. Relaxed again in PBEsol, the atoms move by up to 0.02 Å. Between the ground state's band edges PBEsol has a gap of 3.81 eV.", "At a fixed lattice, zero-point motion moves the valence edge (at Γ) by +205 meV and the conduction edge (at Γ) by −134, and so the gap by −339. At 300 K these are +539, −446 and −985 meV.", "For comparison, the long-range field of polar phonons alone would bind a hole by 168 meV (α = 12, with ⟨√m⟩² = 4.1 electron masses), and an electron by 90 meV (α = 6.5, with ⟨√m⟩² = 1.2 electron masses). That is Fröhlich's αħω, with ε∞ = 3.2, ε₀ = 8.2 and a mean polar phonon of 14 meV.", "The phonons' mean energy is 8 meV. The atoms' root mean square displacements along one axis at 0 and 300 K are, in pm: Br 6.0 and 18.8; Cs 5.5 and 19.6; Pb 4.1 and 15.1.", "The thermal expansion is by the quasi-harmonic approximation to first order, in the learned potential PET-OMAD, on a structure that the potential relaxed and DFT didn't. Put on the ground state's own cell, it changes the volume by +0.64% at 0 K and +4.81% at 300 K, by which temperature it has changed a by +1.85% and c by +1.03%. In r²SCAN+rVV10 that moves the gap by +7 and +37 meV, with a slope of +0.095 meV/K near 300 K. Such potentials' expansions are typically 10 to 20% off measurement, and they often err on which axis expands more. A check by a second learned potential gave no usable result.", "At a fixed lattice, the gap changes by −2.717 meV/K near 300 K. With the expansion's +7 and +37 meV, its shifts at 0 and 300 K would be −332 and −947 meV, with a slope of −2.622 meV/K, but those totals count as no value.", "The phonons were calculated on one mesh, 2×2×2, and interpolated to 8×8×8, with ABINIT's correction for longer polar waves. Halving the finer mesh moves the shifts at 0 and 300 K by 33 and 16 meV, and the slope by 0.21 meV/K. Another valley lies close to the valence edge, and may shift differently. A hole couples so strongly that it may well trap itself, which this theory leaves out. An electron couples so strongly that it may well trap itself, which this theory leaves out. The sum's broadening, of 20 meV, makes the polar phonons' part of the slope a tenth or two too steep. Br and Cs move so far that anharmonicity, which is left out, probably matters at 300 K. Spin–orbit coupling is left out, which with Pb can change an edge and its shift."]}, "run_times": {"this_calculation": ["The learned potential PET-OMAD, relaxation, and quasi-harmonic phonons in supercells (22-atom unit cell): 4.8 min on 4 vCPUs (AMD EPYC).", "Our DFT code, r²SCAN+rVV10 single point, 4 runs (22 atoms, 54 k-points): 10 to 11 s each on 16 vCPUs, summing to 42 s.", "Our DFT code, r²SCAN+rVV10 single point with band energies, 6 runs (22 atoms, 3×3×3 k-mesh): from 7 s (bands at 22 k-points) to 13 s (bands at 7 k-points) on 16 vCPUs, summing to 66 s.", "The learned potential PET-MAD, relaxation, and quasi-harmonic phonons in supercells (22-atom unit cell): 6.6 min on 4 vCPUs (AMD EPYC)."]}}